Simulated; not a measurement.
{"property": "migration barrier of a dopant or an impurity", "host": "Y2O3", "host_structure": "bixbyite", "guest": "H", "defect": "interstitial H", "charge": 1, "unpaired_electrons": 0, "choice_of_charge": "A rough first look in r²SCAN tried the charges +1 and −1. This one was taken as the lowest of those over part of the gap. It needn't be the stable one at a given Fermi level.", "definition": "The highest point of the lowest path that was found on which the guest can travel without end in at least one direction, counted from the defect's lowest form (a form is a relaxed local minimum), at a fixed charge and spin. As for diffusion in equilibrium, the path needn't pass through that form, though a guest that starts there has to get out of it first. The guest may take a host atom's site while that atom stays beside it (within 3.3 Å for the lowest form, unless the path has a lower one, and about 4.7 Å on the way, or 0.3 Å more in the larger cell). It leaves out the energy to form the defect, and any trapping at others.", "method": "Plane-wave PAW DFT in our DFT code, on the host's r²SCAN lattice, with the supercell fixed and all atoms free. Forms were relaxed from many starts and joined by climbing-image elastic bands, in r²SCAN at 420 eV, in 80 sites with one mean-value k-point. The search then went on from its low forms and hops in 320 sites with the Γ point. In all it took 101 relaxations and 63 bands in r²SCAN. r²SCAN's barrier is from single points on the deciding structures, at 520 eV with one mean-value k-point. HSE06's adds to each of those the change from r²SCAN to HSE06 in the 80-site cell, where both relaxed the forms and the bands. HSE06 had no search of its own. The barrier has no spin polarisation. Single points at 420 eV, with the searches' k-points, then tested the lowest form and the highest saddle against r²SCAN's triplet and, if that lay under 2.5 eV above, against a start with opposite spins. Warnings about magnetism can come from those. A charged cell has a uniform background, and no correction, which would nearly cancel in a barrier. There is no zero-point, thermal, spin–orbit or added dispersion term.", "known_errors": "Against measured barriers of interstitials, r²SCAN missed 13 in covalent semiconductors, mostly silicon, by 0.11 eV on average (at worst 0.75 too low); 5 of H, Li and He in TiO₂, SnO₂ and In₂O₃ by 0.42 eV on average (at worst 1.15 too low); and 10 loosely measured ones, most in nitrides, by 0.43 eV on average (at worst 1.15 too low). HSE06 did about as well. None was of a halogen or in HfO₂, ZrO₂ or Al₂O₃, and a measured barrier can include trapping or be along a harder direction. The search can miss a lower form or path. A second one, with other random starts and twice the effort, moved 3 of 97 barriers by over 0.1 eV. VASP, on the same structures, came within 0.02 eV of 18 r²SCAN barriers of closed-shell defects in hosts with a gap, on average, and 0.11 at worst.", "migration_barrier_eV": {"r2SCAN": 0.93, "HSE06": 0.94}, "r2SCAN_barrier_is_for_travel": "in all three dimensions", "directions": {"about": "These are r²SCAN's as relaxed, and those by extent count from form A. Directions and planes are in the conventional cell, and stand for their equivalents, which together may span more dimensions than one path does. All but the lowest had a lighter search, and so are upper bounds.", "r2SCAN_barriers_by_extent_of_travel_eV": {"in all three dimensions": 0.93}}, "path": {"about": "Structures and energies here are r²SCAN's as relaxed, before the final single points, and energies count from form A. A letter stands for all of a form's copies by symmetry, and a hop may be taken either way. Up to five of the lowest forms are listed, with those on the path. Other atoms than those named may lie well off their sites.", "forms": {"A": {"r2SCAN_energy_eV": 0.0, "is": "H between the sites. Nearest to the guest are 1 O at 0.99 Å."}, "B": {"r2SCAN_energy_eV": 0.55, "is": "H between the sites. Nearest to the guest are 1 O at 0.98 Å."}, "C": {"r2SCAN_energy_eV": 0.59, "is": "H between the sites. Nearest to the guest are 1 O at 0.97 Å."}, "D": {"r2SCAN_energy_eV": 0.87, "is": "H 1.0 Å from a site of O. Nearest to the guest are 1 O at 0.98 Å and 1 O at 1.86 Å."}}, "hops": [{"hop": 1, "between": ["C", "A"], "largest_moves": "H by 1.9 Å", "r2SCAN_energies_along_it_eV": [0.59, 0.72, 0.63, 0.37, 0.08, 0.0]}, {"hop": 2, "between": ["C", "C"], "largest_moves": "H by 1.5 Å", "r2SCAN_energies_along_it_eV": [0.59, 0.63, 0.73, 0.93, 0.71, 0.59], "is_the_highest": true}, {"hop": 3, "between": ["A", "A"], "largest_moves": "H by 0.8 Å", "r2SCAN_energies_along_it_eV": [0.0, 0.08, 0.28, 0.08, 0.0]}], "a_sequence_of_hops_that_repeats": [1, 2, 2, 1, 3], "at_the_highest_saddle": "Nearest to the guest are 2 O at 1.22 to 1.24 Å and 2 Y at 2.08 Å."}, "r2SCAN_as_relaxed_by_sites_in_the_supercell_eV": {"80": 0.94, "320": 0.93, "80, for the larger cell's form and saddle": 0.94}, "structures": {"about": "The cells are the host's r²SCAN ones. The atoms are those within 4.5 Å of the guest, in Å from it, as r²SCAN relaxed them. The saddle needn't lie beside the lowest form.", "space_group": "Ia-3 (206)", "conventional_cell_ang": [[10.609, 0.0, 0.0], [0.0, 10.609, 0.0], [0.0, 0.0, 10.609]], "supercell_ang": [[-10.609, 10.609, 10.609], [10.609, -10.609, 10.609], [10.609, 10.609, -10.609]], "lowest_form": ["H 0.00 0.00 0.00", "O 0.62 0.37 -0.68", "O -1.23 0.48 1.36", "Y -0.32 2.28 0.35", "Y 2.48 -0.99 -0.02", "Y -0.28 -0.99 -2.46", "O 1.23 -1.94 1.56", "O -1.74 -1.93 -1.01", "O 1.13 -2.39 -1.32", "Y -0.26 -0.90 2.96", "Y -2.92 -0.90 0.62", "Y -0.26 -3.22 0.29", "O -1.64 -2.38 1.88", "O -1.65 2.95 -1.32", "Y 2.07 1.80 -2.39", "O 1.22 3.32 -0.97", "O 1.11 2.96 1.93", "O -1.63 0.58 -3.39", "O 3.59 0.57 -1.30", "O 3.55 0.14 1.57", "O 1.24 0.16 -3.68", "O -1.78 3.41 1.58", "O 1.11 0.60 3.98", "O -4.08 0.15 -0.99", "Y -2.58 1.77 2.95", "Y 2.73 1.76 2.95", "Y -3.26 1.76 -2.36"], "highest_saddle": ["H 0.00 0.00 0.00", "O -0.15 0.13 -1.20", "O -0.03 -0.32 1.20", "Y 1.27 -1.62 -0.27", "Y -1.79 1.04 0.18", "O -0.54 2.52 1.28", "O 2.74 -0.11 -1.05", "O -0.46 -2.82 -1.05", "Y 0.77 1.25 2.74", "Y 1.48 1.22 -2.52", "Y -1.57 -1.44 -2.49", "O -3.07 -0.34 -1.15", "O -2.96 0.05 1.76", "Y -1.56 -1.46 2.73", "O 2.30 -2.52 1.39", "O 2.38 2.38 1.71", "O 2.28 2.81 -1.16", "O -2.67 2.55 -1.07", "O -2.59 -2.81 1.23", "Y 1.10 3.88 0.45", "Y 3.77 1.55 0.11", "O 2.45 -3.01 -1.52", "O -0.50 -0.06 4.17", "O -0.18 2.34 -3.54", "O 2.38 0.06 3.77", "Y -4.23 -1.45 0.46"]}, "warnings_in_any_run_including_those_set_aside": {"cutoff_below_recommended": "The cutoff of 420 eV is below the recommended 500 eV.", "neb_end_point": "The first end point is at least 0.160 eV higher than another geometry on the same side of the energy maximum, so the barrier from this end point is underestimated.", "lost_moment": "An atom or the cell lost its initial magnetic moment."}, "run_times": ["a first look at one charge, with several r²SCAN relaxations side by side, in our DFT code (81 atoms): 133 s on 16 vCPUs (AMD EPYC).", "a stretch of the search, which is many r²SCAN relaxations and elastic bands, in our DFT code, 3 runs (81 to 321 atoms): 1,181 to 4,918 s each on 16 vCPUs (AMD EPYC).", "r²SCAN single point, in our DFT code, 2 runs (81 atoms): 17 to 20 s each on 16 vCPUs (AMD EPYC).", "r²SCAN single point, at the higher cutoff and on the finer mesh, in our DFT code, 4 runs (321 atoms): 157 to 183 s each on 16 vCPUs (AMD EPYC).", "relaxations in r²SCAN and then in HSE06, in our DFT code (81 atoms): 87 s on 16 vCPUs (AMD EPYC).", "elastic bands in r²SCAN and then in HSE06, with their ends' relaxations, in our DFT code, 3 runs (81 atoms): 293 to 448 s each on 16 vCPUs (AMD EPYC).", "HSE06 single point, in our DFT code (81 atoms): 56 s on 16 vCPUs (AMD EPYC).", "r²SCAN single points that test a closed shell against spin-polarised states, in our DFT code, 3 runs (81 to 321 atoms): 38 to 343 s each on 16 vCPUs (AMD EPYC)."]}